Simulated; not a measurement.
{"formula": "Ga3AlP4", "space_group": "I-42m", "property": "point defect", "of": {"defect": "Mg on Ga's site", "site": ["Ga", "4d", 0, 0.5, 0.25]}, "method": {"name": "r²SCAN supercell at one k-point, searched from several starting structures in PBEsol, corrected for its size, and set against HSE06's band edges", "program": "VASP 6.6.1, with our DFT code for the band edges and the permittivity, and pydefect 0.10.1 for the correction", "known_error": "Twenty-four acceptors' levels were 0.26 eV from measured ones on average, and mostly too deep; formation energies were 0.5 eV off for Schottky and Frenkel pairs, nearly all in halides, and a like calculation of neutral oxygen vacancies was 0.8 eV off."}, "notes": ["Only the nearest neighbours are listed, so longer bonds may be left out.", "The remaining notes are on the crystal's structure and ground state.", "The gap in r²SCAN is typically 20 to 30% too narrow, by our tests."], "caution": "Some of these results are doubtful; see the notes after them.", "values": {"host_band_gap_eV": 2.29, "stable_charges": [0, -1], "transition_levels": [{"charges": "0/-1", "above_valence_band_eV": 0.07, "below_conduction_band_eV": 2.22, "kind": "shallow acceptor"}], "formation_energy_with_fermi_level_at_valence_band_top_eV": {"0": 1.55, "-1": 1.62}, "formation_energy_with_fermi_level_in_mid_gap_eV": 0.47, "growth_for_these_energies": {"favours_the_defect": "most", "chemical_potentials_from_elements_at_0_K_eV": {"Mg": -1.25, "Ga": -0.86}, "in_equilibrium_with": ["solid GaP from the Materials Project", "solid Mg₃P₂ from the Materials Project", "solid MgP₄ from the Materials Project"]}}, "structure": {"cell": {"a": 5.459, "c": 10.918}, "sites": [["Ga", "2a", 0, 0, 0], ["Ga", "4d", 0, 0.5, 0.25], ["Al", "2b", 0, 0, 0.5], ["P", "8i", 0.2503, 0.2503, 0.375]], "relaxed_in": "r²SCAN", "starting_structure": "a calculated one from the Alexandria database"}, "ground_state": {"method": "r²SCAN", "program": "our DFT code", "energy_above_hull_meV_per_atom": 3, "magnetic_order": "none"}, "notes_on_the_results": {"notes": ["Charges from +1 to −1 were calculated, in a supercell of 48 atoms whose images lie 10.2 Å apart. There, at one mean-value k-point, away from Γ, VASP relaxed ten defect structures with PBEsol, and then, with r²SCAN, the best at each charge that the defect held. A relaxation stops, often at its first step in the second functional, once it is predicted to gain under 4 meV more in the first or 8 meV in the second, and that gain is counted. One that runs out of steps may have up to 50 meV left. The size correction (after Kumagai and Oba) uses a static permittivity of 10.9. Of two sites it is on the one that is lowest at a charge of −1, by 0.00 eV in PBEsol. Its other charges were started only there, and on another site its levels may differ.", "Aligned by the mean electrostatic potential, HSE06's valence-band top lies 0.27 eV below r²SCAN's, and its conduction-band bottom 0.12 eV above r²SCAN's, whose gap is 1.89 eV with the supercell's settings. Unless it is said below, a deep level stays put while those edges move, so its depth changes by that edge's shift.", "The level (0/−1) is shallow: no deeper state of its hole was found by a search that began in PBEsol, and a hydrogen-like model with a calculated band mass of 0.6 free-electron masses binds it by roughly 0.069 eV.", "At a charge of −1, it has 4 P at 2.46 Å, where Ga had 4 P at 2.36 Å.", "These energies put the crystal 3 meV per atom above its competing phases of other formulas, which is within the functional's error, so it is taken as level with them, which narrows the chemical potentials' range or fixes them.", "With the Fermi level at the valence-band top, the formation energy is 2.54 eV at a charge of +1. By these runs that charge is never stable, and in a larger cell the defect may not keep it.", "With the Fermi level less than 0.67 eV below the conduction-band bottom its energy is below zero, so it would form until it had pushed the Fermi level back."]}, "run_times": {"this_property": ["Our DFT code, r²SCAN single point (8 atoms, 75 k-points): 3 s on 4 vCPUs (AMD EPYC 9R45).", "Our DFT code, HSE06 single point with band energies (8 atoms, 75 k-points, bands at 3 k-points): 34 s on 16 vCPUs (AMD EPYC).", "Our DFT code, r²SCAN single point with band energies (8 atoms, 147 k-points, bands at 4 k-points): 13 s on 4 vCPUs (Intel Xeon Platinum 8259CL).", "Our DFT code, r²SCAN DFPT Γ-point phonons, permittivity and Born charges with their ground state (8 atoms, 5×5×5 k-mesh, further k-points of its own for the field's response): 97 s on 4 vCPUs (Intel Xeon Platinum 8259CL).", "pydefect, finite-size charge corrections, 9 runs: 2 s each on 4 vCPUs (AMD EPYC), summing to 18 s.", "Its runs, timed or not, include those on the perfect crystal, and any on an element, but not those behind its hull of competing phases."]}}